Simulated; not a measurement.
{"formula": "C22H24Cl2N2O4", "space_group": "P-1", "property": "effective masses", "method": {"name": "r²SCAN+rVV10 without spin–orbit coupling or phonons, as the bare bands' conductivity masses, averaged over each edge's carriers at 300 K", "program": "The DFT code and BoltzTraP2 26.3.1"}, "notes": ["A carrier's mass is the harmonic mean over directions.", "The distance to the next band is the least at one k-point, among the states within 0.1 eV of the edge.", "A density-of-states mass gives the effective density of states at 300 K, and can lie under the conductivity mass where a band isn't parabolic.", "Values are capped at 50 mₑ. A heavier mass is only rough, and the interpolation's noise can make it far too light.", "Coordinates of k are in the reciprocal axes of the conventional cell."], "caution": "The crystal's structure or ground state is in some doubt; see the notes after the results.", "structure": {"cell": {"a": 8.481, "b": 8.586, "c": 9.429, "alpha": 119.41, "beta": 116.13, "gamma": 88.46}, "sites": [["C", "2i", 0.0018, 0.0821, 0.1748], ["C", "2i", 0.1104, 0.6459, 0.2733], ["C", "2i", 0.1173, 0.0919, 0.9739], ["C", "2i", 0.1261, 0.1744, 0.1649], ["C", "2i", 0.2752, 0.684, 0.2647], ["C", "2i", 0.3231, 0.833, 0.2601], ["C", "2i", 0.3655, 0.5639, 0.7584], ["C", "2i", 0.4232, 0.2767, 0.7688], ["C", "2i", 0.4743, 0.8543, 0.2415], ["C", "2i", 0.47, 0.4222, 0.7578], ["C", "2i", 0.4789, -0.0117, 0.771], ["H", "2i", 0.0409, 0.7565, 0.2851], ["H", "2i", 0.0176, 0.5162, 0.1466], ["H", "2i", 0.1447, 0.6295, 0.3903], ["H", "2i", 0.2406, 0.9323, 0.2696], ["H", "2i", 0.2889, 0.5337, 0.6157], ["H", "2i", 0.27, 0.5615, 0.806], ["H", "2i", 0.3397, 0.4493, 0.258], ["H", "2i", 0.3063, 0.2644, 0.785], ["H", "2i", 0.3404, 0.9665, 0.7445], ["H", "2i", 0.431, 0.9823, 0.0881], ["H", "2i", 0.4577, 0.7001, 0.848], ["H", "2i", 0.5013, 0.8625, 0.6761], ["O", "2i", 0.2155, 0.1851, 0.963], ["O", "2i", 0.2467, 0.3182, 0.2997], ["N", "2i", 0.3815, 0.5635, 0.2579], ["Cl", "2i", 0.0119, 0.1715, 0.3898]], "relaxed_in": "r²SCAN+rVV10", "starting_structure": "a measured one from the Crystallography Open Database"}, "values": {"electron_mass_mₑ": "over 50", "electron_masses_by_direction_mₑ": {"at 21° from [111]": "over 50", "at 8° from [1−10]": "over 50", "at 11° from c": "over 50"}, "electron_density_of_states_mass_mₑ": 20, "effective_density_of_conduction_states_at_300_K_per_cm3": 2.2e+21, "conduction_bottom_at": "zone-boundary point k = (0, 0, 0.5)", "distance_to_the_next_conduction_band_eV": 0.39, "hole_mass_mₑ": "over 50", "hole_masses_by_direction_mₑ": {"at 12° from c": 41, "at 22° from [111]": "over 50", "at 12° from [1−10]": "over 50"}, "hole_density_of_states_mass_mₑ": 16, "effective_density_of_valence_states_at_300_K_per_cm3": 1.6e+21, "valence_top_at": "zone-boundary point k = (0, 0, 0.5)", "distance_to_the_next_valence_band_eV": 0.7}, "ground_state": {"method": "r²SCAN+rVV10", "program": "dft", "energy_above_hull_meV_per_atom": 215, "magnetic_order": "none"}, "notes_on_the_results": {"notes": ["Electrons, whose edge lies at the zone-boundary point k = (0, 0, 0.5): 100 mₑ at 21° from [111], 220 at 8° from [1−10] and 390 at 11° from c, with a harmonic mean of 180. Their density-of-states mass, with all bands and valleys, is 20.0 mₑ. At the edge's own wavevector, the next band lies 0.62 eV higher. Among the states within 0.1 eV of the edge, that vertical distance falls to about 0.39 eV.", "Holes, whose edge lies at the zone-boundary point k = (0, 0, 0.5): 41.2 mₑ at 12° from c, 66 at 22° from [111] and 170 at 12° from [1−10], with a harmonic mean of 66. Their density-of-states mass, with all bands and valleys, is 16.1 mₑ. At the edge's own wavevector, the next band lies 0.79 eV lower. Among the states within 0.1 eV of the edge, that vertical distance falls to about 0.70 eV.", "The remaining notes are on the crystal's structure and ground state.", "The crystal's relaxation moved far from the starting structure.", "Its volume ends 9% smaller than in the measured structure from which it began. The calculation leaves out thermal and zero-point expansion.", "In our tests on crystals of molecules, so narrow a gap in r²SCAN+rVV10 was typically 25 to 40% narrower than HSE06's, which may itself be too narrow."], "on_the_method": {"known_error": "We have no test on crystals of molecules or on bands as narrow as its electrons' and holes', whose masses depend strongly on the functional, and whose real carriers often hop as small polarons."}}, "run_times": {"this_property": ["r²SCAN+rVV10 single point with band energies, 4 runs (54 atoms, 3×3×3 k-mesh): from 13 s (bands at 32 k-points) to 50 s (bands at 320 k-points) on 16 vCPUs (AMD EPYC), summing to 2.0 min.", "BoltzTraP2, band interpolation and Boltzmann transport (54 atoms, 3 bands, 61 irreducible k-points): 3 s on 4 vCPUs (Intel Xeon).", "Together these used 33 vCPU-minutes."]}}